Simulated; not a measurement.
{"formula": "ScZrTi2As2", "space_group": "I4mm", "property": "surface energy and work function", "of": {"face": "(0 0 1)", "terminations": ["Zr, with As at 0.68 Å beneath it as cut", "Sc, with As at 0.70 Å beneath it as cut"]}, "method": {"name": "r²SCAN on a slab", "program": "dft", "known_error": "In our r²SCAN tests on four faces of Fe and Ni, work functions were 0.25 to 1.0 eV too low, and Fe's mean surface energy matched measurement; other magnets' are untested."}, "notes": ["The slab was started in the crystal's magnetic order, and no other was tried at the face.", "The surface stress is rough: in our test on one face of a metal, it went from 0.8 to 1.9 N/m with the mesh and the thickness.", "The moments are sizes, for each element's outermost atoms, however deep those lie. Each is within a sphere whose radius is about 0.4 of its atom's shortest bond, so a change in that bond at the face changes the value by that alone.", "The slab's two sides differ, so its energy and stress are their means, and any pair of numbers is in the order of the terminations.", "The slab is bare and stoichiometric. A learned potential (PET-OMat) chose its cut and starting positions, from which r²SCAN relaxed it, with its middle held. A reconstruction may have been missed, and no other thickness was tried."], "caution": "The crystal's structure or ground state is in some doubt; see the notes after the results.", "structure": {"cell": {"a": 3.799, "c": 14.786}, "sites": [["Sc", "2a", 0, 0, 0], ["Zr", "2a", 0, 0, 0.3566], ["Ti", "4b", 0, 0.5, 0.1793], ["As", "2a", 0, 0, 0.5476], ["As", "2a", 0, 0, 0.8103]], "relaxed_in": "r²SCAN", "starting_structure": "a calculated one, made by putting other elements into a structure from the Materials Project or the Crystallography Open Database and relaxing it with the learned potential PET-OMat", "slab": {"atoms": 48, "thickness_A": 14.8, "surface_cell": {"a": 7.6, "b": 7.6, "gamma": 90.0}}}, "values": {"mean_surface_energy_J_per_m2": 1.52, "work_function_eV": [2.9, 2.42], "mean_tensile_surface_stress_averaged_over_directions_N_per_m": -0.7, "outer_atoms_move_out_from_slab_middle_A": [{"Zr": -0.18}, {"Sc": -0.2}], "moment_within_spheres_of_topmost_atoms_μB": [{"Ti": 0.51}, {"Ti": 0.14}], "their_moment_within_spheres_in_the_crystal_μB": [{"Ti": 0.55}, {"Ti": 0.55}]}, "ground_state": {"method": "r²SCAN", "program": "dft", "energy_above_hull_meV_per_atom": 0, "magnetic_order": "antiferromagnetic"}, "notes_on_the_results": {"notes": ["The cut breaks 27.7 Sc–Zr (3.42 to 3.43 Å), 6.9 Sc–As (2.79 to 2.82 Å) and 6.9 Zr–As (2.81 to 2.84 Å) bonds per nm², for the two new faces together.", "The remaining notes are on the crystal's structure and ground state.", "Only some starts reach its moments, and DFT often gives such a metal moments that the real one lacks, so this one's may not be real.", "In its magnetic order, a distortion shifts atoms by up to 0.03 Å, which is averaged out in the structure that is given."]}, "run_times": {"this_property": ["The learned potential PET-OMat, first guess at the structure, which DFT may not use (24 atoms): 11 s on 4 vCPUs (AMD EPYC).", "The learned potential PET-OMat, screening and relaxations of candidate slabs, 3 runs (at most 96 atoms): from 91 s (1 face) to 3.0 min (10 faces) on 16 vCPUs, summing to 6.1 min.", "r²SCAN relaxation in a fixed cell (48 atoms, 25 k-points, spin-polarised, cell with vacuum, 5 steps): 18 s on one H100 GPU.", "r²SCAN single point, 2 runs (spin-polarised): 3.9 min (24 atoms, 576 k-points) and 6.8 min (48 atoms, 64 k-points, cell with vacuum) on 16 vCPUs (AMD EPYC).", "r²SCAN relaxation in a fixed cell, 4 runs (48 atoms, spin-polarised, cell with vacuum): from 5.3 min (25 k-points, 6 steps) to 25 min (20 k-points, 8 steps) on 16 vCPUs, summing to 70 min.", "r²SCAN single point, 6 runs (spin-polarised): from 5.4 min (24 atoms, 528 k-points) to 20 min (48 atoms, 56 k-points, cell with vacuum) on 16 vCPUs, summing to 79 min.", "Together these used 44 vCPU-hours and 18 s of an H100.", "These runs were for 5 cuts of its faces together."]}}